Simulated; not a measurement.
{"formula": "AgGa5Se8", "space_group": "P-42m", "property": "orbital make-up of the electronic states", "method": {"name": "r²SCAN+rVV10, with Löwdin's projections of the states", "program": "our DFT code", "known_error": "In our tests on 61 crystals, our DFT code and VASP agreed within 0.05 eV on a centre and 1 point on a share nine times in ten, but another choice of orbitals often changes a share by 10 to 60% of itself, and typically moves a centre by 0.1 eV, or by 0.3 for an early metal's d and 0.7 for a metal's p."}, "notes": ["Our DFT code projects the states on free atoms' orbitals, made orthogonal by Löwdin's method, and our own script averages over energy, so counts and shares are approximate.", "A shell's centre is the mean energy of the middle 80% of its filled states, over all its element's atoms, and its marks are the means around their 10% and 90% points. Its count includes its share of the bonds, so a formally empty shell has one too.", "Energies are from the valence-band top, and states are counted down to −12 eV, or −17 for Ga 4s, Ga 4p and Se 4p. A shell may have gaps between its marks, so its centre is a mean and needn't be a level. Weight in a distant band can pull a mark far out, and the centre too.", "The shares of the highest filled and the lowest empty state are means over any states that are degenerate with them. Those within 0.3 eV can differ, since a flatter band nearby can outweigh that state.", "The rest of the states lies in shells that aren't named, such as most elements' outer s, or in no orbital, as between the atoms. Most metals' empty p shells aren't projected on, so their neighbours' counts and shares take in part of that weight.", "These states are calculated without spin–orbit coupling, which would split Se 4p.", "The remaining notes are on the crystal's structure and ground state.", "r²SCAN+rVV10 puts Cu's and Ag's filled d levels too high, so such a compound's gap is typically 0.6 to 1.1 eV too narrow, and can close."], "caution": "Some of these results are doubtful; see the notes after them.", "structure": {"cell": {"a": 5.449, "c": 11.534}, "sites": [["Ag", "1a", 0, 0, 0], ["Ga", "1b", 0.5, 0.5, 0.5], ["Ga", "4m", 0, 0.5, 0.2555], ["Se", "4n", 0.232, 0.232, 0.3896], ["Se", "4n", 0.2718, 0.2718, 0.8649]], "relaxed_in": "r²SCAN+rVV10", "starting_structure": "a calculated one, made by putting other elements into a structure from the Materials Project or the Crystallography Open Database and relaxing it with the learned potential PET-OMat"}, "values": {"filled_shells": {"Ag 4d": {"electrons_per_atom": 9.8, "centre_eV": -3.34, "lower_mark_eV": -4.3, "upper_mark_eV": -1.4}, "Ga 4s": {"electrons_per_atom": 1.0, "centre_eV": -7.78, "lower_mark_eV": -14.0, "upper_mark_eV": -4.8}, "Ga 4p": {"electrons_per_atom": 1.7, "centre_eV": null, "lower_mark_eV": null, "upper_mark_eV": -2.3}, "Se 4p": {"electrons_per_atom": 4.5, "centre_eV": -3.25, "lower_mark_eV": -6.4, "upper_mark_eV": -1.1}}, "shares_within_0.3_eV_of_the_valence_band_top_percent": {"Se 4p": 82, "Ag 4d": 13, "Ga 4p": 2, "Ga 4s": 1, "the rest": 3}, "shares_within_0.3_eV_of_the_conduction_band_bottom_percent": {"Ga 4s": 41, "Se 4p": 34, "Ga 4p": 2, "Ag 4d": 1, "the rest": 22}, "shares_of_the_highest_filled_state_percent": {"Se 4p": 83, "Ag 4d": 12, "Ga 4p": 1, "Ga 4s": 1, "the rest": 2}, "shares_of_the_lowest_empty_state_percent": {"Ga 4s": 44, "Se 4p": 30, "Ag 4d": 1, "the rest": 25}}, "ground_state": {"method": "r²SCAN+rVV10", "program": "our DFT code", "energy_above_hull_meV_per_atom": 6, "magnetic_order": "none"}, "notes_on_the_results": {"notes": ["Part of Ga 4p lies far down, among the s bands, which pull its lower mark down to −13.8 eV, and can pull its centre too, which comes out at −6.16 eV, so neither is given as a value.", "At the conduction-band bottom the band is so light that few k-points lie near it, so the shares within 0.3 eV of it may be off by 10 points."]}, "run_times": {"this_property": ["Our DFT code, r²SCAN+rVV10 single point with density of states (14 atoms, 108 k-points, 500-point k-mesh for the density of states): 39 s on 16 vCPUs (AMD EPYC)."]}}